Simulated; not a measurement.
{"formula": "CaH2", "space_group": "P6_3/mmc", "property": "Seebeck coefficient against doping and temperature", "of": {"carriers": "holes"}, "method": {"name": "Boltzmann equation at a constant relaxation time, on HSE06's bands with spin–orbit coupling, as our own script fitted them to its levels and r²SCAN's", "program": "The DFT code and BoltzTraP2 26.3.1", "known_error": "In our only tests with gaps over 1 eV in r²SCAN, on three oxides and TiCoSb, whose gaps reach 2.2 eV, it fell short of all 14 measured coefficients, typically by a third."}, "notes": ["BoltzTraP2 interpolated the bands from 134 k-points that symmetry leaves distinct, and misses further points near the edges by about 1 meV.", "Each mass is that of one parabolic band with as many holes and the same conductivity or Seebeck coefficient.", "The values without an axis are for grains of all orientations side by side.", "While one sign of carrier conducts, the coefficient depends on how the relaxation time changes with energy, and not on its length. The second set of values has scattering in proportion to the density of states, which in doped crystals missed measurements by more, nearly always falling short, and sometimes had the wrong sign.", "The highest power factor is sought among the dopings of 10¹⁷ to 10²¹ per cm³ that give the coefficient the carriers' own sign, and leave the Fermi level within 0.5 eV of the gap.", "Doping only moves the Fermi level in the static crystal's bands, which is crude at 10²¹ per cm³. Phonon drag and polarons are left out, and whether the crystal can be so doped or so heated isn't calculated.", "The remaining notes are on the crystal's structure and ground state.", "A real form can lie above another if it is made at high pressure or temperature. DFT can also misrank two forms, as r²SCAN puts rutile above anatase, and hcp Co above bcc.", "The gap in r²SCAN is typically 20 to 30% too narrow, by our tests."], "caution": "Some of these results are doubtful; see the notes after them.", "structure": {"cell": {"a": 3.798, "c": 5.334}, "sites": [["Ca", "2c", "1/3", "2/3", 0.25], ["H", "2a", 0, 0, 0], ["H", "2d", "1/3", "2/3", 0.75]], "relaxed_in": "r²SCAN", "starting_structure": "a calculated one from the Materials Project"}, "values": {"net_doping_per_cm3": [1e+18, 1e+19, 1e+20, 1e+21], "seebeck_coefficient_microvolt_per_K": {"300 K": [394, 202, 57, null], "600 K": [476, 280, 106, null], "900 K": [524, 328, 144, null]}, "seebeck_coefficient_with_scattering_by_density_of_states_microvolt_per_K": {"300 K": [353, 167, 39, null], "600 K": [437, 243, 77, null], "900 K": [484, 288, 109, null]}, "seebeck_coefficient_by_axis_microvolt_per_K": {"a": {"300 K": [393, 201, 56, null], "600 K": [474, 279, 105, null], "900 K": [523, 326, 142, null]}, "c": {"300 K": [420, 227, 73, null], "600 K": [508, 312, 131, null], "900 K": [559, 362, 172, null]}}, "conductivity_over_relaxation_time_1e18_per_ohm_m_s": {"300 K": [0.1, 1.0, 9.7, null], "600 K": [0.1, 1.0, 9.5, null], "900 K": [0.097, 0.97, 9.2, null]}, "conductivity_over_relaxation_time_by_axis_1e18_per_ohm_m_s": {"a": {"300 K": [0.15, 1.5, 14, null], "600 K": [0.15, 1.4, 14, null], "900 K": [0.14, 1.4, 13, null]}, "c": {"300 K": [0.0098, 0.1, 1.4, null], "600 K": [0.012, 0.12, 1.4, null], "900 K": [0.013, 0.14, 1.5, null]}}, "undoped_seebeck_coefficient_microvolt_per_K": {"900 K": 229}, "undoped_seebeck_coefficient_with_scattering_by_density_of_states_microvolt_per_K": {"900 K": 721}, "undoped_seebeck_coefficient_by_axis_microvolt_per_K": {"a": {"900 K": 407}, "c": {"900 K": -717}}, "undoped_conductivity_over_relaxation_time_1e18_per_ohm_m_s": {"900 K": 0.00083}, "undoped_conductivity_over_relaxation_time_by_axis_1e18_per_ohm_m_s": {"a": {"900 K": 0.001}, "c": {"900 K": 0.0004}}, "undoped_carriers_of_each_sign_per_cm3": {"900 K": 5500000000000000.0}, "fermi_level_below_the_valence_band_top_eV": {"300 K": [-0.05, 0.01, 0.17, null], "600 K": [-0.16, -0.04, 0.15, null], "900 K": [-0.29, -0.1, 0.13, null]}, "conductivity_mass_in_electron_masses": {"300 K": [0.27, 0.27, 0.29, null], "600 K": [0.28, 0.28, 0.3, null], "900 K": [0.29, 0.29, 0.31, null]}, "seebeck_mass_in_electron_masses": {"300 K": [0.46, 0.45, 0.42, null], "600 K": [0.44, 0.43, 0.42, null], "900 K": [0.42, 0.42, 0.41, null]}, "highest_power_factor_over_relaxation_time_1e10_W_per_m_K2_s": {"300 K": 4.6, "600 K": 11, "900 K": 19}, "doping_at_that_power_factor_per_cm3": {"300 K": 2e+19, "600 K": 5e+19, "900 K": 9e+19}, "seebeck_coefficient_at_that_power_factor_microvolt_per_K": {"300 K": 147, "600 K": 147, "900 K": 149}, "gap_of_these_bands_eV": 1.5}, "ground_state": {"method": "r²SCAN", "program": "dft", "energy_above_hull_meV_per_atom": 61, "magnetic_order": "none"}, "notes_on_the_results": {"notes": ["The bands are r²SCAN's, corrected by a fit to HSE06's own levels at 69 k-points. Near the edges the fit misses a point that is left out of it by about 1 meV, on average.", "The bands have a gap of 1.50 eV, against a gap of 1.11 eV in r²SCAN with spin–orbit coupling.", "Within 0.3 eV of their top, the valence bands have maxima at Γ (one valley).", "The undoped values hang on the gap, and the coefficient above all on the assumption that electrons and holes have the same relaxation time. At 900 K they hold only for a perfect crystal, since a real one's defects can outnumber so few carriers. At 300 and 600 K the gap is too wide for the sums to give them.", "A null Seebeck coefficient at one doping is where the Fermi level would lie over 0.5 eV beyond the gap, which wasn't calculated.", "The remaining notes are on the crystal's structure and ground state.", "The crystal lies 61 meV per atom above another structure of this formula, a measured one (COD 4103660) in space group Pnma."]}, "run_times": {"this_property": ["r²SCAN+SOC single point with band energies, 6 runs (6 atoms, 180 k-points): from 4 s (bands at 4 k-points) to 16 s (bands at 68 k-points) on 4 vCPUs (Intel Xeon), summing to 51 s.", "Gaussian-process model of a hybrid's correction to the bands, 3 runs: 1 to 2 s each on 4 vCPUs (AMD EPYC), summing to 5 s.", "HSE06+SOC single point with band energies, 2 runs (6 atoms, 144 k-points, light settings): 36 s (bands at 20 k-points) and 42 s (bands at 28 k-points) on 16 vCPUs (Intel Xeon).", "BoltzTraP2, band interpolation and Boltzmann transport (6 atoms, 3 bands, 134 irreducible k-points): 5 s on 4 vCPUs (AMD EPYC).", "BoltzTraP2, band interpolation and search for valleys (6 atoms, 3 bands, 134 irreducible k-points): 3 s on 4 vCPUs (AMD EPYC).", "Together these used 25 vCPU-minutes."]}}